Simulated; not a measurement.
{"step": "Si• + HCl → Si–Cl + H", "site": "a dangling bond on Si, backed by two Ge and one Si", "place": "0.6 Å into the Si₀.₇₅Ge₀.₂₅ from interface 4, the lower (001) face of Si₀.₇₅Ge₀.₂₅ under SiO₂", "stack": "HfO₂/SiO₂ on Si₀.₇₅Ge₀.₂₅(001)", "series": ["a molecule that passivates one dangling bond and frees an H atom (at H116, a dangling bond on Si, backed by two Ge and one Si) in a stack of HfO₂/SiO₂ on Si₀.₇₅Ge₀.₂₅(001), by the molecule", "the step X• + HCl → X–Cl + H (X is the site's own atom), at the dangling bonds in a stack of HfO₂/SiO₂ on Si₀.₇₅Ge₀.₂₅(001)"], "model": "The clean cell has 289 atoms and is 10.9 × 10.9 Å in the plane. It repeats 16 Å of Si₀.₇₅Ge₀.₂₅, 6 Å of amorphous SiO₂, 10 Å of amorphous HfO₂ and 6 Å of amorphous SiO₂, with no vacuum. The cell is a periodic stack of 16 Å of Si₀.₇₅Ge₀.₂₅(001), at Si's r²SCAN lattice in the plane, and 10 Å of amorphous HfO₂, of about 9.5 g/cm³, with 6 Å of amorphous SiO₂ between them on each side. The alloy is ordered, and its outermost plane on each face is all Si. The channel's two faces have 24 Si–O and 4 Si–H bonds, and 2 Si–Si between their own atoms. The film has just enough oxygen to close every shell. The learned potentials NEP89 and PET-MAD melted the film and cooled it over about 160 ps, with restraints that kept the faces' chosen bonds, the layers and a small dipole, and kept it from crystallising. It was chosen from several such quenches for a clean gap and a weak field in the channel, in r²SCAN, as HfO₂/SiO₂ on Si(001), whose elements were then changed. r²SCAN made and undid 12 defects in it, to let it settle, and relaxed its atoms and its period. A real interface has many local structures, and this is only one model.", "method": "Plane-wave PAW DFT in our DFT code, with waves that fade out about a cutoff of 510 eV and end at 561, the one k-point (¼, ¼, ¼) and 0.01 eV of Gaussian smearing. A model of springs sketched routes for this step, with its possible partners and the sides from which they meet. A learned potential followed those, and proposed 2 routes. The meta-GGA r²SCAN took a single point at each one's top, and relaxed the ends of each, with all atoms free in a fixed lattice. It ran a climbing-image nudged elastic band of five inner images on 2 of them, and the one with about the lowest top is given, with a preference for the named bonds and for low ends. The screened hybrid HSE06 then relaxed that route's ends and band again. The values in the double range-separated hybrid HISS and the long-range corrected hybrid LC-ωPBE are single points on HSE06's structures. The values in r²SCAN+rVV10 and the GGA RPBE are single points on r²SCAN's structures. The periodic images of each stage's fitted dipole are removed by this study's own model of layered dielectrics. Every functional's start, top and end were solved with a search for lower electronic states. This is one step at one site of one model, and another mechanism can be lower. The energies have no vibrations, tunnelling or temperature.", "known_errors": "Against 10 measured activation energies of H₂'s reaction with dangling bonds and of the H's loss, with zero-point terms, HSE06 was 0.35 eV off on average (16% of their size). That missed our marks, but beat predicting no change between like cases. The others' mean misses were: HISS 0.36 eV (17%), r²SCAN 0.39 eV (18%). At the Si and Ge of a channel, its barriers counted from H₂ in the gas were on average 0.33 eV too low (21%), and its energies to free an H atom 0.48 eV too high (18%). Some of the measured barriers count from H₂ dissolved in the oxide, which could move that first error by 0.1 eV (6%) either way. Those are all in Si, SiGe, SiC or SiO₂, and no other material's, passivant's or step's energy was checked. In 162 cases drawn at random, a wider search from another seed found a top over 0.1 eV lower in r²SCAN for 11, by up to 1.05 eV (65% of its barrier). In 124 cases, VASP's r²SCAN barrier on the same structures differed by 0.01 eV on average (0.9%). A site alone was relaxed once from the clean stack's structure, with no search for lower forms. ", "notes": ["In HSE06 and r²SCAN the H that is given off ends bonded to Si12, and not as a free atom."], "conventions": "The reaction energy is the end's less the start's. Each is this route's own local minimum, with the reactants or the products side by side, and their lowest form can lie well under it. Atoms keep their numbers in the clean stack, but for added ones and the site's own H, which follow those, and z runs across the layers. Each near atom is given in one periodic image, so a bond may cross the cell's edge. An IAO charge is an atom's charge in our DFT code's intrinsic atomic orbitals.", "bonds_in_HSE06": {"broken": ["Cl290–H291"], "formed": ["Si6–Cl290", "Si12–H291"]}, "barrier_eV": {"HSE06": 0.52, "HISS": 0.71, "LC-ωPBE": 0.99, "r²SCAN": 0.38, "r²SCAN+rVV10": 0.38, "RPBE": 0.31}, "reverse_barrier_eV": {"HSE06": 0.86, "HISS": 1.01, "LC-ωPBE": 1.23, "r²SCAN": 0.82, "r²SCAN+rVV10": 0.82, "RPBE": 0.71}, "reaction_energy_eV": {"HSE06": -0.34, "HISS": -0.3, "LC-ωPBE": -0.24, "r²SCAN": -0.44, "r²SCAN+rVV10": -0.43, "RPBE": -0.4}, "eV over the neutral dangling bond alone and HCl in the gas": {"start": {"HSE06": 1.35, "HISS": 1.31, "LC-ωPBE": 1.32, "r²SCAN": 1.13, "r²SCAN+rVV10": 0.81, "RPBE": 1.98}, "top": {"HSE06": 1.87, "HISS": 2.02, "LC-ωPBE": 2.31, "r²SCAN": 1.51, "r²SCAN+rVV10": 1.19, "RPBE": 2.29}, "end": {"HSE06": 1.01, "HISS": 1.01, "LC-ωPBE": 1.08, "r²SCAN": 0.69, "r²SCAN+rVV10": 0.37, "RPBE": 1.58}}, "eV over the neutral passivated site alone and a free H atom": {"start": {"HSE06": -0.17, "HISS": -0.08, "LC-ωPBE": -0.04, "r²SCAN": -0.24, "r²SCAN+rVV10": -0.3, "RPBE": -0.12}, "top": {"HSE06": 0.35, "HISS": 0.62, "LC-ωPBE": 0.95, "r²SCAN": 0.14, "r²SCAN+rVV10": 0.08, "RPBE": 0.2}, "end": {"HSE06": -0.5, "HISS": -0.39, "LC-ωPBE": -0.27, "r²SCAN": -0.68, "r²SCAN+rVV10": -0.74, "RPBE": -0.52}}, "reaction_energy_between_the_separated_parts_eV": {"HSE06": 1.52, "HISS": 1.4, "LC-ωPBE": 1.36, "r²SCAN": 1.37, "r²SCAN+rVV10": 1.11, "RPBE": 2.09}, "agreement_of_the_functionals": {"spread_of_the_barrier": "0.68 eV, or 131% of HSE06's barrier", "all_give_the_reaction_energy_one_sign": true}, "paths": {"HSE06": {"distance_along_it_angstrom": [0.0, 0.46, 0.89, 1.32, 1.74, 2.23, 2.57], "uncorrected_energy_eV": [0.0, 0.02, 0.12, 0.52, -0.07, -0.31, -0.34], "lengths_angstrom": {"Si6–Cl290": [2.73, 2.72, 2.66, 2.31, 2.12, 2.09, 2.08], "Si12–H291": [2.84, 2.61, 2.3, 1.94, 1.63, 1.57, 1.58], "Cl290–H291": [1.29, 1.3, 1.32, 1.63, 2.18, 2.61, 2.75]}}, "r²SCAN": {"distance_along_it_angstrom": [0.0, 0.45, 0.9, 1.3, 1.74, 2.14, 2.6], "uncorrected_energy_eV": [0.0, 0.02, 0.13, 0.38, -0.17, -0.39, -0.44], "lengths_angstrom": {"Si6–Cl290": [2.72, 2.72, 2.65, 2.36, 2.13, 2.1, 2.09], "Si12–H291": [2.84, 2.6, 2.27, 1.9, 1.6, 1.57, 1.57], "Cl290–H291": [1.3, 1.3, 1.33, 1.63, 2.21, 2.55, 2.74]}}}, "hydrogen's_vibrations_in_r²SCAN": {"moving_atoms_with_all_others_held": ["H291"], "harmonic_modes_per_cm": {"start": [275, 432, 2652], "top": ["887i", 631, 716], "end": [462, 670, 1629]}, "zero_point_energy_to_add_eV": {"barrier": {"H": -0.125, "D": -0.088}, "reverse_barrier": {"H": -0.088, "D": -0.062}, "reaction_energy": {"H": -0.037, "D": -0.026}}}, "rates": {"about": "Estimates as (kT/h) exp(−barrier/kT), with any zero-point term above, and with no entropy or tunnelling. They are for atoms that already lie as at that end, so the supply of a reactant isn't in them. A barrier under 0.15 eV has none, nor has a path with no top between its ends, or an end that is held or that lies over a dip. The isotope ratio is from the harmonic partition functions of the modes above. An error of 0.1 eV is a factor of 18 at 125 °C, and of 6 at 400 °C.", "forward at 125 °C": {"log10_per_second": {"HSE06": 7.9, "HISS": 5.5, "LC-ωPBE": 2.0, "r²SCAN": 9.7, "r²SCAN+rVV10": 9.7, "RPBE": 10.6}, "spread_in_decades": 8.6, "rate_over_that_with_D_for_every_moving_H": 3.5}, "forward at 400 °C": {"log10_per_second": {"HSE06": 10.2, "HISS": 8.8, "LC-ωPBE": 6.7, "r²SCAN": 11.2, "r²SCAN+rVV10": 11.2, "RPBE": 11.8}, "spread_in_decades": 5.1, "rate_over_that_with_D_for_every_moving_H": 2.2}, "reverse at 125 °C": {"log10_per_second": {"HSE06": 3.1, "HISS": 1.2, "LC-ωPBE": -1.5, "r²SCAN": 3.7, "r²SCAN+rVV10": 3.7, "RPBE": 5.0}, "spread_in_decades": 6.5, "rate_over_that_with_D_for_every_moving_H": 2.3}, "reverse at 400 °C": {"log10_per_second": {"HSE06": 7.4, "HISS": 6.2, "LC-ωPBE": 4.6, "r²SCAN": 7.7, "r²SCAN+rVV10": 7.7, "RPBE": 8.5}, "spread_in_decades": 3.9, "rate_over_that_with_D_for_every_moving_H": 1.7}}, "electrons_in_HSE06": {"gap of Si₀.₇₅Ge₀.₂₅, eV": 0.91, "start": {"iao_charges": {"Cl290": -0.06, "H291": 0.2, "Si6": -0.01}, "hirshfeld_spins": {"Si6": 0.49, "Si5": 0.09, "Cl290": 0.07}, "localised orbitals over the valence edge of Si₀.₇₅Ge₀.₂₅": [{"eV": -0.11, "spin": "up", "filling": 1.0, "largest_shares": {"Si6": 0.4, "Si5": 0.09, "Cl290": 0.06}}, {"eV": 1.26, "spin": "down", "filling": 0.0, "largest_shares": {"Si6": 0.22, "Si5": 0.07}}]}, "top": {"iao_charges": {"Cl290": -0.13, "H291": 0.07, "Si6": 0.11}, "hirshfeld_spins": {"Si6": 0.24, "H291": 0.1, "Cl290": 0.1, "Si5": 0.07}, "localised orbitals over the valence edge of Si₀.₇₅Ge₀.₂₅": [{"eV": 0.1, "spin": "up", "filling": 1.0, "largest_shares": {"Si6": 0.2, "H291": 0.11, "Cl290": 0.09, "Si5": 0.08}}, {"eV": 1.02, "spin": "down", "filling": 0.0, "largest_shares": {"Si6": 0.16, "H291": 0.12, "Cl290": 0.08, "Si5": 0.06}}]}, "end": {"iao_charges": {"Cl290": -0.25, "H291": -0.07, "Si6": 0.29}, "hirshfeld_spins": {"Si3": 0.18, "H291": 0.13, "Si12": 0.12, "Si20": 0.11}, "localised orbitals over the valence edge of Si₀.₇₅Ge₀.₂₅": [{"eV": 0.9, "spin": "down", "filling": 0.0, "largest_shares": {"Si3": 0.13, "H291": 0.13, "Si20": 0.1, "Si12": 0.09}}]}}, "ends_in_HSE06": {"start": [{"atom": "Cl290", "bonds_angstrom": {"H291": 1.293}}, {"atom": "H291", "bonds_angstrom": {"Cl290": 1.293}}, {"atom": "Si6", "bonds_angstrom": {"Si5": 2.342, "Ge16": 2.358, "Ge9": 2.365}, "bond_angles_degrees": [105.1, 109.0, 114.0]}], "end": [{"atom": "Cl290", "bonds_angstrom": {"Si6": 2.081}}, {"atom": "H291", "bonds_angstrom": {"Si12": 1.578}}, {"atom": "Si6", "bonds_angstrom": {"Cl290": 2.081, "Ge16": 2.335, "Ge9": 2.342, "Si5": 2.461}, "bond_angles_degrees": [98.4, 99.0, 105.6, 108.7, 111.3, 133.0]}]}, "near_atoms_in_HSE06_angstrom": {"start": {"H291": [-0.72, -0.37, -0.17], "Cl290": [-1.48, -0.05, -1.16], "Si12": [1.75, 0.34, 1.04], "Si3": [0.8, 1.99, -0.32], "O113": [0.85, 1.26, -1.78], "Ge17": [0.2, -0.99, 2.38], "O109": [1.45, -2.38, -0.47], "Si2": [2.71, -1.35, -0.34], "Ge9": [-1.32, -2.52, 1.2], "Si11": [-1.04, 2.93, 0.9], "Si6": [-3.23, -1.77, 0.02], "Si1": [0.26, -3.47, -0.24], "Si203": [0.27, 1.78, -3.2], "Si24": [-2.4, 1.57, 2.36], "O180": [-1.23, 2.3, -2.85], "O111": [-0.48, -3.63, -1.71], "Ge16": [-3.95, 0.15, 1.17], "O157": [0.18, 0.5, -4.18], "Si243": [-0.4, -2.92, -3.16], "O276": [-1.75, -2.0, -3.51], "O213": [-3.59, 0.03, -3.26], "Si131": [-3.27, -1.43, -3.85], "Si22": [-2.49, -3.95, 2.63], "Si5": [-4.81, -3.5, -0.03], "Si21": [-5.34, -1.13, 2.57], "O115": [-5.19, -4.08, -1.52]}, "top, those over 0.1 Å from the start": {"H291": [0.0, 0.0, 0.0], "Cl290": [-1.28, -0.4, -0.92], "Si12": [1.64, 0.28, 0.99], "O109": [1.52, -2.47, -0.48], "Ge9": [-1.27, -2.57, 1.28], "Si6": [-3.0, -1.63, 0.0], "O180": [-1.32, 2.25, -2.84], "Si5": [-4.7, -3.4, -0.09]}, "end, those over 0.1 Å from the start": {"H291": [0.18, 0.25, 0.4], "Cl290": [-1.87, -0.47, -1.28], "Si12": [1.64, 0.3, 1.0], "O113": [0.66, 1.21, -1.75], "Ge17": [0.31, -1.07, 2.55], "O109": [1.53, -2.46, -0.5], "Ge9": [-1.21, -2.5, 1.31], "Si6": [-2.98, -1.55, 0.12], "Si203": [0.15, 1.72, -3.2], "O180": [-1.35, 2.23, -2.87], "O111": [-0.55, -3.54, -1.7], "Ge16": [-3.93, 0.24, 1.28], "O276": [-1.77, -2.02, -3.68], "O213": [-3.64, 0.09, -3.5], "Si131": [-3.28, -1.4, -3.97], "Si5": [-4.67, -3.33, -0.1], "O115": [-5.1, -3.97, -1.54]}}, "other_routes_in_r²SCAN": ["Its top lies 0.46 eV under the given one's, and in it Si5–Si6 also breaks."], "run_times": ["r²SCAN relaxation in our DFT code (289 atoms): 197 s on 16 vCPUs (AMD EPYC).", "r²SCAN single point with a search for lower states in our DFT code, 6 runs (288 to 290 atoms): 210 to 570 s each on 32 vCPUs (AMD EPYC, AMD EPYC 9755, Intel Xeon).", "sketches of the reaction's routes from a model of springs: 3 s on 2 vCPUs (AMD EPYC).", "searches for saddles and their ends with a learned potential, and not DFT (290 atoms): 16 s on one shared H100.", "r²SCAN single point in our DFT code, 2 runs (290 atoms): 131 to 133 s each on 32 vCPUs (AMD EPYC, Intel Xeon).", "r²SCAN relaxation of a reaction's end in our DFT code, 5 runs (288 to 290 atoms): 170 to 573 s each on 32 vCPUs (AMD EPYC, AMD EPYC 9755, Intel Xeon).", "r²SCAN elastic band in our DFT code, 2 runs (290 atoms): 3,352 to 3,487 s each on 32 vCPUs (Intel Xeon).", "r²SCAN relaxation of a reaction's end in our DFT code (289 atoms): 186 s on 16 vCPUs (AMD EPYC).", "HSE06 relaxation in our DFT code (289 atoms): 642 s on 32 vCPUs (AMD EPYC).", "HSE06 single point with a search for lower states in our DFT code, 2 runs (288 to 289 atoms): 67 to 87 s each on one H200.", "HSE06 relaxation of a reaction's end in our DFT code (290 atoms): 2,009 s on 32 vCPUs (AMD EPYC 9755).", "HSE06 relaxation of a reaction's end in our DFT code, 2 runs (289 to 290 atoms): 26 to 42 s each on one H100.", "HSE06 elastic band in our DFT code (290 atoms): 421 s on one H100.", "HSE06 single point with a search for lower states in our DFT code, 4 runs (289 to 290 atoms): 78 to 95 s each on one H100.", "HSE06 relaxation of a reaction's end in our DFT code (288 atoms): 43 s on one H200.", "HISS single point with a search for lower states in our DFT code, 5 runs (289 to 290 atoms): 95 to 151 s each on one H100.", "HISS single point with a search for lower states in our DFT code (288 atoms): 80 s on one H200.", "RPBE single point with a search for lower states in our DFT code, 6 runs (288 to 290 atoms): 91 to 388 s each on 32 vCPUs (AMD EPYC, Intel Xeon).", "r²SCAN+rVV10 single point with a search for lower states in our DFT code, 6 runs (288 to 290 atoms): 119 to 466 s each on 32 vCPUs (AMD EPYC, Intel Xeon).", "LC-ωPBE single point with a search for lower states in our DFT code, 4 runs (289 to 290 atoms): 174 to 299 s each on one H100.", "LC-ωPBE single point with a search for lower states in our DFT code, 2 runs (288 to 289 atoms): 144 to 158 s each on one H200.", "r²SCAN displacements of hydrogen in our DFT code, 3 runs (290 atoms): 640 to 1,039 s each on 32 vCPUs (Intel Xeon)."]}